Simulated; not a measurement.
{"formula": "Mn(BF4)2", "space_group": "C2/m", "property": "lattice thermal conductivity", "of": {"temperature_K": 300}, "method": {"name": "harmonic phonons by finite displacements in r²SCAN+U+rVV10", "program": "Our DFT code for the forces and phonopy 4.13 for the interpolation, with our own scripts for the force constants and sums", "known_error": "In our tests of r²SCAN, 11 of 136 crystals with a measured structure had an imaginary mode, and in 7 crystals whose lowest mode was at 20i to 73i cm⁻¹, VASP's lay within 9 cm⁻¹ of it."}, "notes": ["Wavevectors q are in the reciprocal axes of the conventional cell.", "The remaining notes are on the crystal's structure and ground state.", "In our tests on five chlorides and bromides, the gap in r²SCAN with a U was up to 1.5 eV too narrow. We have tested no fluoride, whose gap may be several eV too narrow.", "r²SCAN+U+rVV10 can choose the wrong magnetic order, or give one to a crystal that really has none."], "caution": "Some of these results are doubtful; see the notes after them.", "structure": {"cell": {"a": 9.282, "b": 5.396, "c": 5.049, "beta": 105.56}, "sites": [["Mn", "2a", 0, 0, 0], ["B", "4i", 0.2008, 0, 0.6792], ["F", "4i", 0.1595, 0, 0.3875], ["F", "4i", 0.3523, 0, 0.7765], ["F", "8j", 0.1328, 0.206, 0.7723]], "relaxed_in": "r²SCAN+U+rVV10 (U = 1.7 eV on Mn)", "starting_structure": "a calculated one from the Alexandria database"}, "values": {"conductivity_W_per_m_K": null}, "ground_state": {"method": "r²SCAN+U+rVV10", "program": "our DFT code", "energy_above_hull_meV_per_atom": 52, "magnetic_order": "ferromagnetic", "kind_of_order_is_decided_in_this_method": false}, "notes_on_the_results": {"notes": ["No conductivity was calculated, since the Boltzmann equation needs every phonon to be real.", "There are imaginary modes at 6 of the 6 wavevectors that were calculated. The lowest calculated mode is 74i cm⁻¹ at the zone-boundary point q = (1, 0, 0). It has 65% of its kinetic energy on Mn and 35% on F, and moves the atoms mostly along b. Mn moves furthest. So the crystal would distort at 0 K, unless zero-point motion prevents it. Heat can make such a structure stable, which harmonic phonons can't show.", "The remaining notes are on the crystal's structure and ground state.", "The crystal lies 52 meV per atom above another structure of this formula, a measured one (COD 4331423) in space group Pnma.", "The magnetic order is undecided, since the lowest states are too close to rank with confidence.", "The gap depends on the order: in r²SCAN+U+rVV10 and on the same k-points, another state, with opposed spins and no net moment, has a gap that is 0.10 eV wider."]}, "run_times": {"this_property": ["Our DFT code, r²SCAN+U+rVV10 single point (11 atoms, 120 k-points, spin-polarised): 20 s on 4 vCPUs (Intel Xeon).", "Our DFT code, r²SCAN+U+rVV10 single point, 91 runs (spin-polarised): from 6 s (11 atoms, 120 k-points) to 44 s (22 atoms, 60 k-points) on 16 vCPUs, summing to 34 min.", "Our DFT code, PBEsol+U single point (11 atoms, 72 k-points, spin-polarised): 11 s on 4 vCPUs (Intel Xeon).", "Our DFT code, PBEsol+U relaxation, 2 runs (11 atoms, spin-polarised): 9 s (60 k-points, 2 steps) and 46 s (72 k-points, 13 steps) on 4 vCPUs (Intel Xeon).", "Our DFT code, PBEsol+U relaxation (11 atoms, 252 k-points, spin-polarised, 2 steps): 8 s on 16 vCPUs (Intel Xeon).", "Our DFT code, PBEsol+U single point with band energies (11 atoms, 252 k-points, bands at 123 k-points, spin-polarised): 21 s on 16 vCPUs (Intel Xeon).", "Our DFT code, PBEsol+U single point with band energies (11 atoms, 252 k-points, bands at 12 k-points, spin-polarised): 18 s on 4 vCPUs (Intel Xeon).", "Our DFT code, PBEsol+U DFPT permittivity and Born charges with their ground state (11 atoms, 60 k-points, further k-points of its own for the field's response, spin-polarised): 15 s on 16 vCPUs (Intel Xeon).", "phonopy, phonon spectrum and thermal properties from given force constants (11 atoms): 6 s on 4 vCPUs (AMD EPYC).", "phonopy, phonon density of states from given force constants (11 atoms): 4 s on 4 vCPUs (AMD EPYC).", "Together these used 9.5 vCPU-hours."]}}